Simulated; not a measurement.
{"formula": "ZrPd", "space_group": "Pm-3m", "property": "optical response and colour of a metal", "method": {"name": "r²SCAN", "program": "dft", "known_error": "In our tests on 21 metals, its reflectance near 633 nm missed the measured one by 4 percentage points in the median, but by 19 to 28 in copper, TiN and AuAl₂, and in an earlier test by 38 in VN."}, "notes": ["The spectrum is that of independent particles, without local fields or spin–orbit coupling. The free electrons' damping isn't calculated, but taken as 0.1 eV. The transitions between bands are smeared by 0.1 eV, and their lifetimes, which would smooth peaks and dips, are left out.", "A reflectance is a flat surface's at normal incidence, and the colour is that of its mirror reflection in daylight. They and ε are means over polarisations. The film is free-standing and has that mean ε, and the sunlight is AM1.5G. The sphere is far smaller than the wavelength, and a value for a range is a mean over photon energy. The dip is the lowest clear local minimum from 390 to 750 nm, and its place is only rough.", "The lowest plasmon is taken as the first energy at which ε₁ rises through zero with an ε₂ under 2, or under 5 if that zero is sharp. The strongest peak of energy loss can lie far higher.", "The remaining notes are on the crystal's structure and ground state.", "A real form can lie above another if it is made at high pressure or temperature. DFT can also misrank two forms, as r²SCAN puts rutile above anatase, and hcp Co above bcc."], "values": {"unscreened_plasma_energy_of_free_electrons_eV": 6.64, "lowest_plasmon_eV": 2.56, "interband_onset_eV": null, "width_of_clear_window_above_plasmon_eV": 0.0, "reflectance_percent": {"450 nm": 22, "550 nm": 67, "633 nm": 76, "650 nm": 75}, "permittivity_at_633_nm": {"ε1": -13, "ε2": 8.7}, "dip_in_reflectance": {"wavelength_nm": 460, "reflectance_percent": 22}, "interband_ε2": {"0.5 eV": 42, "0.75 eV": 35, "1 eV": 20, "1.25 eV": 16, "1.5 eV": 16, "2 eV": 7.0, "3 eV": 4.8, "5 eV": 12}, "plasmonic_quality_−ε1/ε2_at_633_nm": 1.5, "colour_CIELAB": {"L*": 83, "a*": 1, "b*": 47, "C*": 47}, "sunlight_absorbed_by_an_opaque_piece_percent": 34, "daylight_through_a_10_nm_film_percent": 56, "absorption_of_a_small_sphere_in_water_um2_per_um3": {"400 to 700 nm": 30, "700 to 1350 nm": 4.6}, "mean_interband_ε2_from_800_to_2500_nm": 25}, "structure": {"cell": {"a": 3.338}, "sites": [["Zr", "1a", 0, 0, 0], ["Pd", "1b", 0.5, 0.5, 0.5]], "relaxed_in": "r²SCAN", "starting_structure": "a calculated one from the Materials Project"}, "ground_state": {"method": "r²SCAN", "program": "dft", "energy_above_hull_meV_per_atom": 103, "magnetic_order": "none"}, "notes_on_the_results": {"notes": ["With the transitions between bands, the lowest plasmon lies at 2.56 eV, where the mean ε₁ rises through zero and ε₂, with the free electrons' part, is 3.7. With such a loss a zero counts only if its width is under a fifth of its energy, and this one's width is 0.51 eV.", "Up to 8 eV, the mean ε₂ of the transitions between bands has a local peak of 14 at 4.4 eV. It is already over 1 at 0.3 eV, the lowest energy that is looked at, so no onset is given. It is over 1 at the plasmon, so no clear window, in which it would stay under 1, opens there.", "Between 0.5 and 5 eV, a small sphere of it in water absorbs with its most prominent peak at 2.37 eV, where its cross-section for each volume is 71 μm² per μm³ and ε is −3.3 + 3.6i. The sphere's plasmon needs ε₁ near −3.5 and a small ε₂.", "The remaining notes are on the crystal's structure and ground state.", "The crystal lies 103 meV per atom above another structure of this formula, one from the Materials Project in space group Cmcm."]}, "run_times": {"this_property": ["r²SCAN single point with independent-particle optics (2 atoms, 1,458 k-points, 22 empty bands): 12 s on 4 vCPUs (AMD EPYC)."]}}